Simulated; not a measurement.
{"formula": "Rb2HgCdCl6", "space_group": "I4/m", "property": "Bader charges", "method": {"name": "r²SCAN+rVV10, with Bader's analysis of the density", "program": "our DFT code", "known_error": "In our tests on over 100 crystals, our DFT code's and VASP's mean charges of an element differed by 0.01 e in the median, and by about 0.3 e at most, in perchlorates, where our DFT code's match a calculation with all the electrons."}, "notes": ["Sites are numbered by element in the order of the structure's list, and are given only where an element's atoms differ by 0.05 e or more.", "A Bader charge is not an oxidation state: in a salt it's usually smaller, and in an alloy it also counts how the atoms share the space.", "Our own script averages the atoms' charges, and gives any maximum of the density on a bond between two like atoms of a non-metal or metalloid to those atoms.", "The values leave out spin–orbit coupling.", "The remaining notes are on the crystal's structure and ground state.", "The gap of a halide in r²SCAN+rVV10 is typically 25 to 35% too narrow, by our tests."], "structure": {"cell": {"a": 7.178, "c": 10.756}, "sites": [["Rb", "4d", 0, 0.5, 0.25], ["Hg", "2a", 0, 0, 0], ["Cd", "2b", 0, 0, 0.5], ["Cl", "4e", 0, 0, 0.2564], ["Cl", "8h", 0.1911, 0.3094, 0]], "relaxed_in": "r²SCAN+rVV10", "starting_structure": "a calculated one from the Alexandria database"}, "values": {"mean_charges_e": {"Rb": 0.88, "Hg": 0.97, "Cd": 1.22, "Cl": -0.66}, "charges_of_unlike_sites_e": {"Cl1": -0.7, "Cl2": -0.64}, "mean_basin_volumes_Å3": {"Rb": 28.5, "Hg": 19.3, "Cd": 15.5, "Cl": 30.9}}, "ground_state": {"method": "r²SCAN+rVV10", "program": "our DFT code", "energy_above_hull_meV_per_atom": 24, "magnetic_order": "none"}, "notes_on_the_results": {"notes": ["The remaining notes are on the crystal's structure and ground state.", "The crystal's relaxation began in space group P-1 with 10 atoms in the primitive cell, and ended within 0.03 Å of the higher symmetry of space group I4/m."]}, "run_times": {"this_property": ["Our DFT code, r²SCAN+rVV10 single point with Bader charges (10 atoms, 144 k-points): 8 s on 16 vCPUs (Intel Xeon)."]}}